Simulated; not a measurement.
{"series": "The cleavage of D0₂₂ crystals on (1 1 0)", "what_changes": "the crystal", "about": "These values are gathered from the members' own records, and the series may have further members that aren't given here. A pair of members is compared in the methods that have both. The methods disagree on it if two put it in opposite orders, each by more than any stated margin, and it's otherwise too close to tell if one is within that margin. Signs are counted likewise. A percentage is null where the mean size is within the margin. Agreement between methods doesn't show that they're right.", "quantities": [{"quantity": "the lowest relaxed work of separation, in J/m²", "methods_and_checks": ["The work of separation is the energy to part the crystal at a cut, per unit area, and so is the sum of the two new faces' energies. The rigid one moves the two sides apart with no atom relaxed, and the traction is its slope with the opening. r²SCAN relaxed a member in VASP 6.6.1 (a patched build), and any other functional is a single point on its structures, strained to its own lattice but for HSE06 and r²SCAN+rVV10. The main method missed its check against published measurements, most of them taken from abstracts or at second hand: Griffith's toughness was off by 64% (1.3 MPa√m) at the median of 12 measured planes of metallic crystals, and too low in 9, as plastic flow adds to the real one, and the order was right in 60% of the pairs whose measurements differ by over 30%. The plane of lowest toughness was one that is seen to cleave most readily in 36 of 47 crystals."], "members": [{"member": "TiAl3", "note": "From either of two starts, a single point for PBEsol's value kept under half the moments of the state that it repeats, so it may be another magnetic state's. From either of two starts, a single point for RPBE's value kept under half the moments of the state that it repeats, so it may be another magnetic state's. r²SCAN gave the host's atoms at the faces moments of up to 0.84 μB, though the crystal isn't a magnet. It tends to overstate metals' magnetism.", "r2SCAN": 3.78, "PBEsol": 3.88, "RPBE": 3.21, "r2SCAN+rVV10": 4.15}, {"member": "VAl3", "note": "r²SCAN gave the host's atoms at the faces moments of up to 2.08 μB, though the crystal isn't a magnet. It tends to overstate metals' magnetism.", "r2SCAN": 3.95, "PBEsol": 4.18, "RPBE": 3.42, "r2SCAN+rVV10": 4.33}, {"member": "NbAl3", "note": "From either of two starts, a single point for PBEsol's value kept under half the moments of the state that it repeats, so it may be another magnetic state's. From either of two starts, a single point for RPBE's value kept under half the moments of the state that it repeats, so it may be another magnetic state's. r²SCAN gave the host's atoms at the faces moments of up to 0.48 μB, though the crystal isn't a magnet. It tends to overstate metals' magnetism. ", "r2SCAN": 4.27, "PBEsol": 4.33, "RPBE": 3.63, "r2SCAN+rVV10": 4.66}, {"member": "TaAl3", "r2SCAN": 4.07, "PBEsol": 4.11, "RPBE": 3.39, "r2SCAN+rVV10": 4.48}], "agreement": {"margin": 0.03, "all methods": {"on_each_member's_sign": {"agree": 4, "disagree": 0}, "on_each_pair's_order": {"agree": 5, "disagree": 1}}, "PBEsol against r2SCAN": {"on_each_member's_sign": {"agree": 4, "disagree": 0}, "on_each_pair's_order": {"agree": 5, "disagree": 1}, "mean_difference": 0.108, "mean_absolute_difference_as_percent_of_the_mean_size": 2.7, "mean_absolute_difference_in_changes_between_members_as_percent_of_their_mean_size": 38.4}, "RPBE against r2SCAN": {"on_each_member's_sign": {"agree": 4, "disagree": 0}, "on_each_pair's_order": {"agree": 5, "disagree": 0, "too_close_to_tell": 1}, "mean_difference": -0.605, "mean_absolute_difference_as_percent_of_the_mean_size": 15.1, "mean_absolute_difference_in_changes_between_members_as_percent_of_their_mean_size": 32.7}, "r2SCAN+rVV10 against r2SCAN": {"on_each_member's_sign": {"agree": 4, "disagree": 0}, "on_each_pair's_order": {"agree": 6, "disagree": 0}, "mean_difference": 0.388, "mean_absolute_difference_as_percent_of_the_mean_size": 9.6, "mean_absolute_difference_in_changes_between_members_as_percent_of_their_mean_size": 8.2}}}, {"quantity": "the rigid work of separation, in J/m²", "methods_and_checks": ["The work of separation is the energy to part the crystal at a cut, per unit area, and so is the sum of the two new faces' energies. The rigid one moves the two sides apart with no atom relaxed, and the traction is its slope with the opening. r²SCAN relaxed a member in VASP 6.6.1 (a patched build), and any other functional is a single point on its structures, strained to its own lattice but for HSE06 and r²SCAN+rVV10. The main method missed its check against published measurements, most of them taken from abstracts or at second hand: Griffith's toughness was off by 64% (1.3 MPa√m) at the median of 12 measured planes of metallic crystals, and too low in 9, as plastic flow adds to the real one, and the order was right in 60% of the pairs whose measurements differ by over 30%. The plane of lowest toughness was one that is seen to cleave most readily in 36 of 47 crystals."], "members": [{"member": "TiAl3", "note": "From either of two starts, a single point for PBEsol's value kept under half the moments of the state that it repeats, so it may be another magnetic state's. From either of two starts, a single point for RPBE's value kept under half the moments of the state that it repeats, so it may be another magnetic state's. r²SCAN gave the host's atoms at the faces moments of up to 0.84 μB, though the crystal isn't a magnet. It tends to overstate metals' magnetism.", "r2SCAN": 4.02, "PBEsol": 4.14, "RPBE": 3.47, "r2SCAN+rVV10": 4.37}, {"member": "VAl3", "note": "r²SCAN gave the host's atoms at the faces moments of up to 2.08 μB, though the crystal isn't a magnet. It tends to overstate metals' magnetism.", "r2SCAN": 4.11, "PBEsol": 4.37, "RPBE": 3.6, "r2SCAN+rVV10": 4.5}, {"member": "NbAl3", "note": "From either of two starts, a single point for PBEsol's value kept under half the moments of the state that it repeats, so it may be another magnetic state's. From either of two starts, a single point for RPBE's value kept under half the moments of the state that it repeats, so it may be another magnetic state's. r²SCAN gave the host's atoms at the faces moments of up to 0.48 μB, though the crystal isn't a magnet. It tends to overstate metals' magnetism. ", "r2SCAN": 4.54, "PBEsol": 4.61, "RPBE": 3.91, "r2SCAN+rVV10": 4.92}, {"member": "TaAl3", "r2SCAN": 4.56, "PBEsol": 4.59, "RPBE": 3.87, "r2SCAN+rVV10": 4.96}], "agreement": {"margin": 0.03, "all methods": {"on_each_member's_sign": {"agree": 4, "disagree": 0}, "on_each_pair's_order": {"agree": 5, "disagree": 1}}, "PBEsol against r2SCAN": {"on_each_member's_sign": {"agree": 4, "disagree": 0}, "on_each_pair's_order": {"agree": 5, "disagree": 0, "too_close_to_tell": 1}, "mean_difference": 0.12, "mean_absolute_difference_as_percent_of_the_mean_size": 2.8, "mean_absolute_difference_in_changes_between_members_as_percent_of_their_mean_size": 36.1}, "RPBE against r2SCAN": {"on_each_member's_sign": {"agree": 4, "disagree": 0}, "on_each_pair's_order": {"agree": 5, "disagree": 0, "too_close_to_tell": 1}, "mean_difference": -0.595, "mean_absolute_difference_as_percent_of_the_mean_size": 13.8, "mean_absolute_difference_in_changes_between_members_as_percent_of_their_mean_size": 30.2}, "r2SCAN+rVV10 against r2SCAN": {"on_each_member's_sign": {"agree": 4, "disagree": 0}, "on_each_pair's_order": {"agree": 5, "disagree": 0, "too_close_to_tell": 1}, "mean_difference": 0.38, "mean_absolute_difference_as_percent_of_the_mean_size": 8.8, "mean_absolute_difference_in_changes_between_members_as_percent_of_their_mean_size": 7.8}}}, {"quantity": "the peak of the rigid traction, in GPa", "methods_and_checks": ["The work of separation is the energy to part the crystal at a cut, per unit area, and so is the sum of the two new faces' energies. The rigid one moves the two sides apart with no atom relaxed, and the traction is its slope with the opening. r²SCAN relaxed a member in VASP 6.6.1 (a patched build), and any other functional is a single point on its structures, strained to its own lattice but for HSE06 and r²SCAN+rVV10. The main method missed its check against published measurements, most of them taken from abstracts or at second hand: Griffith's toughness was off by 64% (1.3 MPa√m) at the median of 12 measured planes of metallic crystals, and too low in 9, as plastic flow adds to the real one, and the order was right in 60% of the pairs whose measurements differ by over 30%. The plane of lowest toughness was one that is seen to cleave most readily in 36 of 47 crystals."], "members": [{"member": "TiAl3", "note": "From either of two starts, a single point for PBEsol's value kept under half the moments of the state that it repeats, so it may be another magnetic state's. From either of two starts, a single point for RPBE's value kept under half the moments of the state that it repeats, so it may be another magnetic state's. r²SCAN gave the host's atoms at the faces moments of up to 0.84 μB, though the crystal isn't a magnet. It tends to overstate metals' magnetism.", "r2SCAN": 25.9, "PBEsol": 25.0, "RPBE": 22.2, "r2SCAN+rVV10": 26.5}, {"member": "VAl3", "note": "r²SCAN gave the host's atoms at the faces moments of up to 2.08 μB, though the crystal isn't a magnet. It tends to overstate metals' magnetism.", "r2SCAN": 30.0, "PBEsol": 28.3, "RPBE": 25.4, "r2SCAN+rVV10": 30.6}, {"member": "NbAl3", "note": "From either of two starts, a single point for PBEsol's value kept under half the moments of the state that it repeats, so it may be another magnetic state's. From either of two starts, a single point for RPBE's value kept under half the moments of the state that it repeats, so it may be another magnetic state's. r²SCAN gave the host's atoms at the faces moments of up to 0.48 μB, though the crystal isn't a magnet. It tends to overstate metals' magnetism. ", "r2SCAN": 32.1, "PBEsol": 31.1, "RPBE": 27.9, "r2SCAN+rVV10": 32.7}, {"member": "TaAl3", "r2SCAN": 32.5, "PBEsol": 30.8, "RPBE": 27.6, "r2SCAN+rVV10": 33.1}], "agreement": {"margin": 0.3, "all methods": {"on_each_member's_sign": {"agree": 4, "disagree": 0}, "on_each_pair's_order": {"agree": 5, "disagree": 0, "too_close_to_tell": 1}}, "PBEsol against r2SCAN": {"on_each_member's_sign": {"agree": 4, "disagree": 0}, "on_each_pair's_order": {"agree": 5, "disagree": 0, "too_close_to_tell": 1}, "mean_difference": -1.32, "mean_absolute_difference_as_percent_of_the_mean_size": 4.4, "mean_absolute_difference_in_changes_between_members_as_percent_of_their_mean_size": 14.2}, "RPBE against r2SCAN": {"on_each_member's_sign": {"agree": 4, "disagree": 0}, "on_each_pair's_order": {"agree": 5, "disagree": 0, "too_close_to_tell": 1}, "mean_difference": -4.35, "mean_absolute_difference_as_percent_of_the_mean_size": 14.4, "mean_absolute_difference_in_changes_between_members_as_percent_of_their_mean_size": 18.3}, "r2SCAN+rVV10 against r2SCAN": {"on_each_member's_sign": {"agree": 4, "disagree": 0}, "on_each_pair's_order": {"agree": 6, "disagree": 0}, "mean_difference": 0.6, "mean_absolute_difference_as_percent_of_the_mean_size": 2.0, "mean_absolute_difference_in_changes_between_members_as_percent_of_their_mean_size": 0.0}}}, {"quantity": "Griffith's toughness at its least, in MPa√m", "methods_and_checks": ["The work of separation is the energy to part the crystal at a cut, per unit area, and so is the sum of the two new faces' energies. The rigid one moves the two sides apart with no atom relaxed, and the traction is its slope with the opening. r²SCAN relaxed a member in VASP 6.6.1 (a patched build), and any other functional is a single point on its structures, strained to its own lattice but for HSE06 and r²SCAN+rVV10. The main method missed its check against published measurements, most of them taken from abstracts or at second hand: Griffith's toughness was off by 64% (1.3 MPa√m) at the median of 12 measured planes of metallic crystals, and too low in 9, as plastic flow adds to the real one, and the order was right in 60% of the pairs whose measurements differ by over 30%. The plane of lowest toughness was one that is seen to cleave most readily in 36 of 47 crystals."], "members": [{"member": "TiAl3", "note": "From either of two starts, a single point for PBEsol's value kept under half the moments of the state that it repeats, so it may be another magnetic state's. From either of two starts, a single point for RPBE's value kept under half the moments of the state that it repeats, so it may be another magnetic state's. r²SCAN gave the host's atoms at the faces moments of up to 0.84 μB, though the crystal isn't a magnet. It tends to overstate metals' magnetism.", "r2SCAN": 0.92}, {"member": "VAl3", "note": "r²SCAN gave the host's atoms at the faces moments of up to 2.08 μB, though the crystal isn't a magnet. It tends to overstate metals' magnetism.", "r2SCAN": 1.01}, {"member": "NbAl3", "note": "From either of two starts, a single point for PBEsol's value kept under half the moments of the state that it repeats, so it may be another magnetic state's. From either of two starts, a single point for RPBE's value kept under half the moments of the state that it repeats, so it may be another magnetic state's. r²SCAN gave the host's atoms at the faces moments of up to 0.48 μB, though the crystal isn't a magnet. It tends to overstate metals' magnetism. ", "r2SCAN": 1.08}, {"member": "TaAl3", "r2SCAN": 1.06}]}]}